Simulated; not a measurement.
{"formula": "Y2CuAu", "space_group": "Amm2", "property": "orbital make-up of the electronic states", "method": {"name": "r²SCAN, with Löwdin's projections of the states", "program": "our DFT code", "known_error": "In our tests on 61 crystals, our DFT code and VASP agreed within 0.05 eV on a centre and 1 point on a share nine times in ten, but another choice of orbitals often changes a share by 10 to 60% of itself, and typically moves a centre by 0.1 eV, or by 0.3 for an early metal's d and 0.7 for a metal's p."}, "notes": ["Our DFT code projects the states on free atoms' orbitals, made orthogonal by Löwdin's method, and our own script averages over energy, so counts and shares are approximate.", "A shell's centre is the mean energy of the middle 80% of its filled states, over all its element's atoms, and its marks are the means around their 10% and 90% points. Its count includes its share of the bonds, so a formally empty shell has one too.", "Energies are from the Fermi level, and states are counted down to −12 eV, or −17 for Y 4d. A shell may have gaps between its marks, so its centre is a mean and needn't be a level. Weight in a distant band can pull a mark far out, and the centre too.", "Densities of states are of both spins, and are converged to about 5%, except beside narrow peaks and in dips. Those at the Fermi level are averaged over about 0.1 eV, so beside a steep edge they take in its tail.", "The rest of the states lies in shells that aren't named, such as most elements' outer s, or in no orbital, as between the atoms. Most metals' empty p shells aren't projected on, so their neighbours' counts and shares take in part of that weight.", "The d shell of Y is wide enough to take in part of the neighbours' states, so its weight in the filled states and at the Fermi level can be too high.", "These states are calculated without spin–orbit coupling, which would split Au 5d."], "values": {"filled_shells": {"Y 4d": {"electrons_per_atom": 2.1, "centre_eV": -2.1, "lower_mark_eV": -5.6, "upper_mark_eV": -0.2}, "Cu 3d": {"electrons_per_atom": 9.7, "centre_eV": -3.19, "lower_mark_eV": -3.6, "upper_mark_eV": -2.9}, "Au 5d": {"electrons_per_atom": 9.5, "centre_eV": -5.45, "lower_mark_eV": -5.8, "upper_mark_eV": -4.5}}, "states_at_the_fermi_level_per_eV_per_atom": 0.74, "mean_states_per_eV_per_atom_in_ranges_from_the_fermi_level": {"−1.5 to 0 eV": 0.57, "−0.3 to 0 eV": 0.69, "0 to 0.3 eV": 0.83, "0 to 1.5 eV": 0.93}, "shares_at_the_fermi_level_percent": {"Y 4d": 69, "Cu 3d": 2, "Au 5d": 2, "the rest": 27}, "states_at_the_fermi_level_per_eV_per_atom_of_its_element": {"Y 4d": 1.02, "Cu 3d": 0.055, "Au 5d": 0.046}}, "structure": {"cell": {"a": 4.548, "b": 3.759, "c": 10.668}, "sites": [["Y", "2a", 0, 0, 0], ["Y", "2b", 0.5, 0, 0.2778], ["Cu", "2a", 0, 0, 0.7179], ["Au", "2b", 0.5, 0, 0.5614]], "relaxed_in": "r²SCAN", "starting_structure": "a calculated one from the Alexandria database"}, "ground_state": {"method": "r²SCAN", "program": "our DFT code", "energy_above_hull_meV_per_atom": 6, "magnetic_order": "none"}, "notes_on_the_results": {"notes": ["Within 1.5 eV of the Fermi level the density of states, per eV and atom and averaged over about 0.1 eV, is highest (1.07) at +1.30 eV. Within 1.5 eV of the Fermi level it is lowest (0.32) at the lower end of that range."]}, "run_times": {"this_property": ["Our DFT code, r²SCAN single point with density of states (4 atoms, 800 k-points, 5,415-point k-mesh for the density of states): 25 s on 16 vCPUs (AMD EPYC)."]}}